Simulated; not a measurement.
{"formula": "C13H20Br2N4Ni", "space_group": "P-1", "property": "band gap", "method": {"name": "HSE06, without phonons or spin–orbit coupling", "program": "dft", "known_error": "In our tests on 44 magnetic insulators of 3d metals, HSE06 missed the measured gap, mostly an edge of absorption, by 0.7 eV on average, and was usually too wide."}, "notes": ["The least direct gap is taken within one spin.", "HSE06's band edges were sought on its k-mesh, at points where the ground state's bands lie at or near their edges, and where its own levels pointed to a narrower gap. So a place that symmetry doesn't fix is usually taken from those bands, and is only rough.", "Excitations within a partly filled d shell can absorb light far below this gap.", "Coordinates of k are in the reciprocal axes of the conventional cell.", "The remaining notes are on the crystal's structure and ground state.", "r²SCAN+rVV10 can choose the wrong magnetic order, or give one to a crystal that really has none."], "caution": "The crystal's structure or ground state is in some doubt; see the notes after the results.", "structure": {"cell": {"a": 8.224, "b": 8.171, "c": 13.741, "alpha": 85.96, "beta": 74.26, "gamma": 60.96}, "sites": [["N", "2i", 0.0117, 0.3009, 0.0913], ["N", "2i", 0.078, 0.7447, 0.6278], ["N", "2i", 0.1581, 0.7045, 0.881], ["N", "2i", 0.2377, 0.6011, 0.65], ["H", "2i", 0.0057, 0.9369, 0.7434], ["H", "2i", -0.0006, 0.8183, 0.1262], ["H", "2i", 0.0285, 0.5396, 0.7847], ["H", "2i", 0.0895, 0.2296, 0.5739], ["H", "2i", 0.1135, 0.034, 0.5123], ["H", "2i", 0.1549, -0.0114, 0.3322], ["H", "2i", 0.1882, 0.3914, 0.1205], ["H", "2i", 0.2352, 0.4456, 0.4372], ["H", "2i", 0.2485, 0.1435, 0.4511], ["H", "2i", 0.2719, 0.2123, 0.2614], ["H", "2i", 0.2841, 0.3774, 0.9462], ["H", "2i", 0.3075, 0.0559, 0.1668], ["H", "2i", 0.324, 0.2037, 0.859], ["H", "2i", 0.3161, 0.8494, 0.0385], ["H", "2i", 0.3832, 0.849, 0.9033], ["H", "2i", 0.3991, 0.1395, 0.9712], ["H", "2i", 0.3897, 0.7007, 0.4194], ["H", "2i", 0.4602, 0.2025, 0.6386], ["H", "2i", 0.4772, 0.6371, 0.963], ["H", "2i", 0.4662, 0.8019, 0.4953], ["Ni", "2i", 0.3582, 0.6294, 0.7488], ["C", "2i", 0.0243, 0.7773, 0.0483], ["C", "2i", 0.0539, 0.6999, 0.5417], ["C", "2i", 0.0678, 0.1082, 0.2945], ["C", "2i", 0.0895, 0.3426, 0.1635], ["C", "2i", 0.096, 0.2563, 0.9906], ["C", "2i", 0.1079, 0.1701, 0.5008], ["C", "2i", 0.1803, 0.7522, 0.9663], ["C", "2i", 0.2052, 0.5217, 0.5065], ["C", "2i", 0.1961, 0.1745, 0.2207], ["C", "2i", 0.2851, 0.2446, 0.9393], ["C", "2i", 0.316, 0.464, 0.576], ["C", "2i", 0.3489, 0.7737, 0.9675], ["C", "2i", 0.4903, 0.2811, 0.5749], ["Br", "2i", 0.357, 0.9187, 0.7015], ["Br", "2i", 0.3454, 0.6078, 0.2279]], "relaxed_in": "r²SCAN+rVV10", "starting_structure": "a measured one from the Crystallography Open Database"}, "values": {"band_gap_eV": 3.53, "gap_type": "indirect", "valence_top_at": "zone-boundary point k = (0.5, 0.5, 0)", "conduction_bottom_at": "Γ", "least_direct_gap_eV": 3.56, "least_direct_gap_at": "near k = (0.37, 0.33, 0.01)"}, "ground_state": {"method": "r²SCAN+rVV10", "program": "dft", "energy_above_hull_meV_per_atom": 164, "band_gap_eV": 1.7, "magnetic_order": "ferromagnetic", "kind_of_order_is_decided_in_this_method": false}, "notes_on_the_results": {"notes": ["Both edges belong to the minority spin.", "The remaining notes are on the crystal's structure and ground state.", "Its volume ends 7% smaller than in the measured structure from which it began. The calculation leaves out thermal and zero-point expansion.", "The magnetic order is undecided, since the lowest states are too close to rank with confidence."]}, "run_times": {"this_property": ["HSE06 single point with band energies (80 atoms, 12 k-points, bands at 7 k-points, spin-polarised): 2.8 min on 32 vCPUs (Intel Xeon)."]}}